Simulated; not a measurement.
{"property": "XPS core-level shifts at a defect", "host": "α-quartz SiO₂", "formula": "SiO2", "space_group": "P3_221", "defect": "Sn on a site of Si next to a vacancy of O", "symbol": "Sn_Si–v_O(0)", "charge": 0, "series": ["Core-level shifts of Sn in α-quartz SiO₂", "Core-level shifts of the host's atoms around a guest on a site of Si next to a vacancy of O in α-quartz SiO₂"], "method": "Every value is calculated by DFT, and not measured, in the plane-wave PAW program VASP 6.6.1. The cell has 144 sites, on a lattice from r²SCAN in our DFT code, with one mean-value k-point, a cutoff of 410 eV and the PAW files O, Si_GW and Sn_d. The start is the lowest state of this charge in an earlier search of many sites, shapes and spins, in r²SCAN and HSE06. Its relaxation is in the meta-GGA r²SCAN, as a closed shell. That state's bonds, charges and core levels are used to choose at most three atoms, within 5.5 Å of the defect. On that structure, r²SCAN, the screened hybrid HSE06 and the GGA PBEsol give each one's binding energy as the difference of two total energies (ΔSCF), without and with a whole core hole. Its electron leaves the cell, the valence electrons relax, and the atoms and the other core electrons are held. The hole has no spin, and there is no spin–orbit coupling. Such an energy holds a constant of the PAW file, so only its shift is given, from a reference in the same supercell. Our own code aligns each cell with the perfect one by its far atoms' core levels, and takes out the potential of a charged defect's images, as Kumagai and Oba's point charges (Phys. Rev. B 89, 195205) in the crystal's calculated static permittivity. Bader charges are from critic2, with the smooth valence density summed in the whole density's basins, so they can differ from all-electron ones. The warm-ups start from neutral atoms' density, which in a charged cell draws a harmless warning from VASP's mixer (BRMIX).", "definitions": "A positive shift is to a higher binding energy. It's that between two peaks of one sample, with one Fermi level, in the limit of few defects. A defect that moves the Fermi level also moves all the peaks together, which isn't counted. A charged defect's own potential is counted, with no screening by free carriers or by a nearby defect of the other sign. The initial-state part is from the Kohn–Sham core level in the ground state, and the screening part is the rest, which is negative where the electrons screen the hole better than at the reference. The final state is the one that an SCF with a closed shell reached, and there are no satellites, widths or intensities. Few atoms lie beside a dilute defect, so a shift doesn't show that its peak could be seen. A small v is a vacancy.", "lab_check": "This method missed its lab check, whose mark was a mean miss of 25%. On 36 shifts of a host's atom with one or two known bonds changed, r²SCAN's mean miss was 0.63 eV, or 56% of the measured shifts' mean size (59% in HSE06 and 52% in PBEsol). Of the 34 that were measured at 0.3 eV or more, it gave 33 the right sign and 1 almost no shift, but it gave the smaller shift of Si–H in silicon the wrong sign. All are lines of O, C, Si, Ge or As, so no metal's line was checked, and none was measured at a lone defect in a bulk crystal. They are of the same bond at a surface, at an interface or in a film, where its strain, screening and charge differ. Our shift was too large in 13 of the 14 where our defect was charged (mostly O–H), and too small in 15 of the 22 where it was neutral. On 6 shifts between two forms of a guest, mostly in heavily doped or implanted samples, r²SCAN's mean miss was 2.55 eV (89%), with every sign right. Most of that miss is from two shifts in SiO₂ between forms of opposite charge, which it made about 2.5 times too large.", "known_error": "In our tests in r²SCAN, a cell about twice as large moved 35 shifts at 16 charged defects by a mean 0.02 eV (1.5% of their mean size) and at most 0.08, and 12 shifts at 6 neutral ones by a mean 0.04 eV (6%) and at most 0.15, at a deep defect in silicon. A cutoff of 600 eV with harder PAW files for the light elements moved 20 shifts by a mean 0.01 eV (0.7%). Like atoms' core levels in the perfect cells differ by up to 0.04 eV, and mostly by under 0.01, so a shift of under 0.1 eV means little. Searching 61 defects again, with three times the random moves, found a lower state at 7 of their 183 stable charges (4%).", "notes": ["In our tests on a few gas molecules, the frozen core of this PAW file for Si made Si 2p shifts about 10% larger than all-electron ΔSCF's in PySCF with bonds to F or Cl, and about 20% with bonds to O."], "lines": [{"line": "Sn 3d", "atom": "Sn1", "which": "the defect's own Sn", "neighbours_in_r²SCAN": "3 O at 1.95 to 1.97 Å and 1 Si at 2.59 Å", "Bader_charge_in_r²SCAN_e": 1.75, "against": "the line of Sn_Si(0) in the same crystal", "shift_eV": {"r²SCAN": -0.68, "HSE06": -0.7, "PBEsol": -0.65}, "agreement_between_methods": "The three methods agree on the sign. They span 0.05 eV, or 7% of their mean size.", "parts_in_r²SCAN_eV": {"initial_state": -0.35, "screening": -0.33}, "alignment_and_images_included_in_r²SCAN_eV": -0.03, "reference_sites_in_r²SCAN": [{"neighbours": "4 O at 1.91 to 1.92 Å", "Bader_charge_e": 2.53}]}, {"line": "O 1s", "atom": "O5", "which": "the O whose bonds the defect changes most, or one of several such, which is on or near a site of its own, 2.0 Å from the nearest part of the defect", "neighbours_in_r²SCAN": "1 Si at 1.60 Å and 1 Sn at 1.97 Å", "Bader_charge_in_r²SCAN_e": -1.45, "against": "the line of O in the perfect crystal", "shift_eV": {"r²SCAN": -1.29, "HSE06": -1.27, "PBEsol": -1.24}, "agreement_between_methods": "The three methods agree on the sign. They span 0.05 eV, or 4% of their mean size.", "parts_in_r²SCAN_eV": {"initial_state": -0.59, "screening": -0.7}, "alignment_and_images_included_in_r²SCAN_eV": 0.05, "reference_sites_in_r²SCAN": [{"neighbours": "2 Si at 1.61 to 1.62 Å", "Bader_charge_e": -1.62}]}, {"line": "Si 2p", "atom": "Si2", "which": "the Si whose bonds the defect changes most, or one of several such, which is on or near a site of its own, 1.6 Å from the nearest part of the defect", "neighbours_in_r²SCAN": "3 O at 1.60 to 1.61 Å and 1 Sn at 2.59 Å", "Bader_charge_in_r²SCAN_e": 2.69, "against": "the line of Si in the perfect crystal", "agreement_between_methods": "The three methods agree that it's within 0.1 eV of zero. They span 0.08 eV.", "parts_in_r²SCAN_eV": {"initial_state": 0.58, "screening": -0.68}, "alignment_and_images_included_in_r²SCAN_eV": 0.05, "reference_sites_in_r²SCAN": [{"neighbours": "4 O at 1.61 to 1.62 Å", "Bader_charge_e": 3.23}]}], "structure_in_r²SCAN": {"shape": "One Sn lies 0.50 Å from a 4-fold site of Si, with 3 O at 1.95 to 1.97 Å and 1 Si at 2.59 Å. A 2-fold site of O is empty, 1.12 Å from the Sn.", "largest_force_eV_per_Å": 0.03, "triplet_above_the_closed_shell_at_this_structure_and_k_point_eV": 5.07, "nearest_and_most_shifted_atoms": {"columns": "atom, x, y and z (Å from the defect's middle), Bader charge (e), and initial-state shift (eV; O 1s, Si 2p and Sn 3d) from its own site in the perfect crystal, or for one of the defect's own atoms from its reference", "rows": ["Sn1 -0.517 -0.052 -0.205 +1.75 -0.35", "Si2 1.485 -0.440 1.394 +2.69 +0.58", "O3 -1.391 1.510 -0.982 -1.46 -0.51", "O4 -1.936 -0.766 0.948 -1.47 -0.78", "O5 -0.814 -1.250 -1.739 -1.45 -0.59", "O6 2.873 -0.649 0.629 -1.62 +0.53", "O7 1.539 0.721 2.508 -1.62 +0.54", "O8 0.986 -1.828 2.029 -1.61 +0.44", "Si9 0.076 -2.457 -2.292 +3.22 -0.37", "O10 1.594 0.597 -2.834 -1.62 +0.22", "Si11 -2.377 1.872 -2.194 +3.22 -0.34", "Si12 -3.424 -0.457 1.418 +3.22 -0.49", "O13 0.987 -3.056 -1.081 -1.62 -0.04", "O14 -1.488 2.386 1.995 -1.62 +0.07", "O15 3.491 1.230 -1.114 -1.62 +0.15", "O16 0.488 3.526 0.719 -1.62 +0.10"]}, "references": {"Sn_Si(0)": "One Sn lies on a 4-fold site of Si, with 4 O at 1.91 to 1.92 Å."}, "primitive_cell_Å": ["4.9192 0.0000 0.0000", "-2.4596 4.2602 0.0000", "0.0000 0.0000 5.4160"], "supercell_matrix": [[-2, 1, 0], [-2, -3, 0], [2, 1, 2]], "nearest_image_Å": 13}, "run_times": ["r²SCAN relaxation in VASP, with core levels and a triplet's single point (143 atoms): 884 s on 16 vCPUs (AMD EPYC).", "r²SCAN relaxation of the perfect cell in VASP, with core levels and Bader charges (144 atoms): 271 s on 16 vCPUs (Intel Xeon).", "r²SCAN relaxation in VASP, with core levels, a triplet's single point and Bader charges (144 atoms): 1,082 s on 16 vCPUs (AMD EPYC).", "r²SCAN single point in VASP, and its Bader charges in critic2, 3 runs (143 to 144 atoms): 191 to 263 s each on 16 vCPUs (AMD EPYC).", "r²SCAN single points without a core hole and with each, in VASP, from a semilocal warm-up, 4 runs (143 to 144 atoms): 248 to 614 s each on 16 vCPUs (AMD EPYC, Intel Xeon).", "HSE06 single point without a core hole, in VASP, from a semilocal warm-up, 3 runs (143 to 144 atoms): 591 to 610 s each on 16 vCPUs (AMD EPYC, Intel Xeon).", "HSE06 single point with a core hole, in VASP, from a semilocal warm-up, 6 runs (143 to 144 atoms): 521 to 1,044 s each on 16 vCPUs (AMD EPYC, Intel Xeon).", "PBEsol single points without a core hole and with each, in VASP, from a semilocal warm-up, 4 runs (143 to 144 atoms): 152 to 538 s each on 16 vCPUs (AMD EPYC).", "PBEsol single point without a core hole, in VASP, from a semilocal warm-up (144 atoms): 74 s on 16 vCPUs (Intel Xeon)."]}